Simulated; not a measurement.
{"material": "SrHfO₃/YLuO₃ on Sr₀.₅Pb₀.₅Zr₀.₇₅Ge₀.₂₅O₃(001)", "family": "junctions of perovskite oxides", "design": {"substrate": "Sr0.5Pb0.5Zr0.75Ge0.25O3", "face": "001", "first": "SrHfO3", "second": "YLuO3"}, "junction": "SrHfO₃/YLuO₃ on Sr₀.₅Pb₀.₅Zr₀.₇₅Ge₀.₂₅O₃(001)", "structure": "perovskite", "substrate": "Sr₀.₅Pb₀.₅Zr₀.₇₅Ge₀.₂₅O₃", "face": "(001)", "method": {"program": "dft", "version": "0.2.0 for most permittivities and relaxations of superlattices", "settings": "PAW at 520 eV. Each layer is relaxed in r²SCAN as a strained bulk crystal. Its band edges are those of a dielectric-dependent hybrid, which is PBE0 with its share of exact exchange set once to the inverse of the layer's electronic permittivity in r²SCAN. r²SCAN adds the shifts from a finer k-mesh and from spin–orbit coupling. The potentials at the atoms of an r²SCAN superlattice line up the two layers, whose middles are held while the interfaces relax, and the barriers are the mean of its two interfaces'."}, "check_against_measurements": {"summary": "The barrier for holes was compared with five measured junctions (Schafranek et al., 2011; Treske et al., 2015; Baniecki et al., 2017; Kim et al., 2019; Hoffmann et al., 2026), which are too few for a verdict. Two of the five are photoemission values that their authors think 0.3 and 0.4 eV too small, and two more junctions were left out since laboratories disagree. Its mean error was 0.58 eV in a value, more than the measured values' mean size of 0.34 eV, and 0.43 eV in a change between two junctions, which beats predicting no change (0.73 eV) only through one of the five. Two barriers calculated as 1.1 eV were measured as 0.16 and 0.30 eV, and one calculated as −0.54 eV as 0.15 eV. HSE06, which hadn't been chosen beforehand, did better on the same five, with 0.37 eV in a value and 0.16 eV in a change. The barrier for electrons did worse than predicting no change, with a mean error of 1.2 eV on six junctions, whose values were derived from valence offsets and gaps, or from tunnelling fits that their authors call underestimates (Kim et al., 2017 and 2019; Cho et al., 2021). Alloys and the gaps are unchecked.", "properties": {"barrier for holes": {"bar": "missed, with too few cases, an error in a change of 0.43 eV, against a bar of 0.35 and 0.73 for predicting no change, and an error in a value of 0.58 eV, against a bar of 0.17", "least_change_taken_as_resolved": "0.75 eV"}}, "failed": {"barrier for electrons": "an error in a change of 0.83 eV, against a bar of 0.13 and 0.27 for predicting no change"}}, "warnings": "An alloy is one small ordered cell, the interfaces are undoped, and the atoms don't vibrate. Whether a layer could be grown, or would relax its strain, separate or take another structure, is untested. Each bulk layer keeps a centre of inversion, so a ferroelectric is calculated unpolarised. The superlattice's free planes can polarise. In five junctions with a titanate, barring their moves in the plane changed the r²SCAN line-up by up to 0.05 eV. Relaxed in the DFT code's r²SCAN, eleven alloys' lattice constants lay from 0.1% below to 0.8% above the interpolated ones, so an alloy's strains can be out by that much. Two B cations in equal amounts are in rock-salt order, whose gap may be far from a random alloy's. The layers share an AO plane at one interface and a BO₂ plane at the other, and the barriers are the mean of the two. Those planes leave no charge even where the cations' valences differ, so any electron gas is left out.", "definitions": "The barrier for electrons is the second layer's conduction edge less the first's, and that for holes is the first's valence edge less the second's. Of the four methods, the last is the result, and the only one that the check against measurements speaks of. The substrate only sets the lattice in the plane. Strain is positive under tension, against a lattice that in an alloy is interpolated linearly between calculated ones.", "barriers_from_the_first_layer_into_the_second_eV": {"r²SCAN": {"electrons": 1.03, "holes": -0.991}, "HSE06": {"electrons": 0.877, "holes": -0.768}, "dielectric-dependent hybrid": {"electrons": 0.841, "holes": -0.785}, "that hybrid with spin–orbit coupling": {"electrons": 0.899, "holes": -0.921}}, "calculated_alignment": "staggered (type II)", "layers": [{"material": "SrHfO₃", "is_an_ordered_model_of_an_alloy": false, "strains_along_the_cell_vectors_in_the_plane_percent": [-0.99, -0.99], "principal_strains_in_the_plane_percent": [-0.99, -0.99], "strain_along_the_growth_percent": 0.59, "mean_bonds_A": {"Hf–O": 2.075}, "mean_B_O_B_angles_degrees": {"in the plane": 156.4, "across the plane": 158.9}, "electronic_permittivity_r2scan": 4.09, "share_of_exact_exchange": 0.245, "orbitals_of_the_edges_r2scan": {"valence": {"O 2p": 0.978, "Hf 5p": 0.009, "Hf 4f": 0.01}, "conduction": {"O 2p": 0.024, "Hf 5d": 0.975}}, "gap_eV": {"r²SCAN": 4.709, "HSE06": 5.792, "dielectric-dependent hybrid": 6.492, "that hybrid with spin–orbit coupling": 6.391}, "structure_before_relaxing_A": {"symbols": ["O", "O", "O", "O", "O", "O", "O", "O", "O", "O", "O", "O", "Hf", "Hf", "Hf", "Hf", "Sr", "Sr", "Sr", "Sr"], "cell": [[5.723, 0.0, 0.0], [0.0, 5.723, 0.0], [0.0, 0.0, 8.22275]], "positions": [[1.287675, 1.573825, -0.205573], [4.149175, 1.287675, 0.205573], [1.573825, 4.435325, -0.205573], [4.435325, 4.149175, 0.205573], [0.286145, 0.0, 2.055688], [2.575355, 2.8615, 2.055688], [1.287675, 1.573825, 4.316948], [4.149175, 1.287675, 3.905802], [1.573825, 4.435325, 4.316948], [4.435325, 4.149175, 3.905802], [-0.286145, 0.0, 6.167063], [3.147645, 2.8615, 6.167063], [0.0, 0.0, 0.0], [2.8615, 2.8615, 0.0], [0.0, 0.0, 4.111375], [2.8615, 2.8615, 4.111375], [2.8615, 0.0, 2.055688], [0.0, 2.8615, 2.055688], [2.8615, 0.0, 6.167063], [0.0, 2.8615, 6.167063]]}, "structure_after_relaxing_A": {"symbols": ["O", "O", "O", "O", "O", "O", "O", "O", "O", "O", "O", "O", "Hf", "Hf", "Hf", "Hf", "Sr", "Sr", "Sr", "Sr"], "cell": [[5.723, 0.0, 0.0], [0.0, 5.723, 0.0], [0.0, 0.0, 8.222127]], "positions": [[1.209873, 1.652039, 7.938625], [4.071373, 1.209461, 0.283502], [1.651627, 4.513539, 7.938625], [4.513127, 4.070961, 0.283502], [0.37392, 0.082162, 2.055532], [2.48758, 2.943662, 2.055532], [1.209873, 1.652039, 4.394565], [4.071373, 1.209461, 3.827562], [1.651627, 4.513539, 4.394565], [4.513127, 4.070961, 3.827562], [5.34908, -0.082162, 6.166595], [3.23542, 2.779338, 6.166595], [0.0, -0.0, 0.0], [2.8615, 2.8615, 0.0], [0.0, 0.0, 4.111064], [2.8615, 2.8615, 4.111064], [2.887802, -0.150712, 2.055532], [-0.026302, 2.710788, 2.055532], [2.835198, 0.150712, 6.166595], [0.026302, 3.012212, 6.166595]]}}, {"material": "YLuO₃", "is_an_ordered_model_of_an_alloy": false, "strains_along_the_cell_vectors_in_the_plane_percent": [-0.54, -0.54], "principal_strains_in_the_plane_percent": [-0.54, -0.54], "strain_along_the_growth_percent": 1.3, "mean_bonds_A": {"Lu–O": 2.206}, "warning": "The spin–orbit shift of a valence edge with Lu 4f in it is r²SCAN's, and is too large. In LaLuO₃ the DFT code gives 0.21 eV in r²SCAN, and 0.04 eV in the hybrid itself.", "mean_B_O_B_angles_degrees": {"in the plane": 136.6, "across the plane": 131.1}, "electronic_permittivity_r2scan": 4.13, "share_of_exact_exchange": 0.242, "orbitals_of_the_edges_r2scan": {"valence": {"O 2p": 0.733, "Lu 5p": 0.008, "Lu 4f": 0.259}, "conduction": {"O 2s": 0.21, "O 2p": 0.032, "Lu 5s": 0.011, "Lu 6s": 0.169, "Lu 5d": 0.047, "Y 4s": 0.011, "Y 5s": 0.328, "Y 4d": 0.192}}, "gap_eV": {"r²SCAN": 4.748, "HSE06": 5.901, "dielectric-dependent hybrid": 6.548, "that hybrid with spin–orbit coupling": 6.369}, "structure_before_relaxing_A": {"symbols": ["O", "O", "O", "O", "O", "O", "O", "O", "O", "O", "O", "O", "Lu", "Lu", "Lu", "Lu", "Y", "Y", "Y", "Y"], "cell": [[5.723, 0.0, 0.0], [0.0, 5.723, 0.0], [0.0, 0.0, 8.163417]], "positions": [[1.287675, 1.573825, -0.204095], [4.149175, 1.287675, 0.204095], [1.573825, 4.435325, -0.204095], [4.435325, 4.149175, 0.204095], [0.286136, 0.0, 2.040854], [2.575364, 2.8615, 2.040854], [1.287675, 1.573825, 4.285804], [4.149175, 1.287675, 3.877613], [1.573825, 4.435325, 4.285804], [4.435325, 4.149175, 3.877613], [-0.286136, 0.0, 6.122563], [3.147636, 2.8615, 6.122563], [0.0, 0.0, 0.0], [2.8615, 2.8615, 0.0], [0.0, 0.0, 4.081709], [2.8615, 2.8615, 4.081709], [2.8615, 0.0, 2.040854], [0.0, 2.8615, 2.040854], [2.8615, 0.0, 6.122563], [0.0, 2.8615, 6.122563]]}, "structure_after_relaxing_A": {"symbols": ["O", "O", "O", "O", "O", "O", "O", "O", "O", "O", "O", "O", "Lu", "Lu", "Lu", "Lu", "Y", "Y", "Y", "Y"], "cell": [[5.723, 0.0, 0.0], [0.0, 5.723, 0.0], [0.0, 0.0, 8.242719]], "positions": [[1.084141, 1.779942, 7.605905], [3.945641, 1.081558, 0.636814], [1.777359, 4.641442, 7.605905], [4.638859, 3.943058, 0.636814], [0.833187, 0.427525, 2.06068], [2.028313, 3.289025, 2.06068], [1.084141, 1.779942, 4.758174], [3.945641, 1.081558, 3.484545], [1.777359, 4.641442, 4.758174], [4.638859, 3.943058, 3.484545], [4.889813, -0.427525, 6.182039], [3.694687, 2.433975, 6.182039], [-0.0, 0.0, 0.0], [2.8615, 2.8615, 0.0], [0.0, -0.0, 4.12136], [2.8615, 2.8615, 4.12136], [2.963644, -0.297734, 2.06068], [-0.102144, 2.563766, 2.06068], [2.759356, 0.297734, 6.182039], [0.102144, 3.159234, 6.182039]]}}], "superlattice": {"thicknesses_A": {"SrHfO₃": 22.6, "YLuO₃": 26.8}, "atoms_held": [1, 3, 6, 8, 11, 14, 17, 20, 23, 26, 29, 31, 34, 36, 39, 42, 45, 48, 51, 53, 56, 59, 63, 66, 70, 73, 76, 79, 82, 85, 89, 92, 95, 98, 102, 105, 108, 111, 115, 118], "structure_before_relaxing_A": {"symbols": ["O", "O", "O", "O", "O", "O", "O", "O", "O", "O", "O", "O", "O", "O", "O", "O", "O", "O", "O", "O", "O", "O", "O", "O", "O", "O", "O", "O", "O", "O", "O", "O", "O", "Hf", "Hf", "Hf", "Hf", "Hf", "Hf", "Hf", "Hf", "Hf", "Hf", "Hf", "Sr", "Sr", "Sr", "Sr", "Sr", "Sr", "Sr", "Sr", "Sr", "Sr", "Sr", "O", "O", "O", "O", "O", "O", "O", "O", "O", "O", "O", "O", "O", "O", "O", "O", "O", "O", "O", "O", "O", "O", "O", "O", "O", "O", "O", "O", "O", "O", "O", "O", "O", "O", "O", "O", "O", "O", "O", "Lu", "Lu", "Lu", "Lu", "Lu", "Lu", "Lu", "Lu", "Lu", "Lu", "Lu", "Lu", "Lu", "Y", "Y", "Y", "Y", "Y", "Y", "Y", "Y", "Y", "Y", "Y", "Y", "Y"], "cell": [[5.723, 0.0, 0.0], [0.0, 5.723, 0.0], [0.0, 0.0, 49.399686]], "positions": [[1.209873, 1.652039, 49.116184], [1.209873, 1.652039, 7.938625], [1.209873, 1.652039, 16.160752], [4.071373, 1.209461, 8.505629], [4.071373, 1.209461, 16.727756], [1.651627, 4.513539, 49.116184], [1.651627, 4.513539, 7.938625], [1.651627, 4.513539, 16.160752], [4.513127, 4.070961, 8.505629], [4.513127, 4.070961, 16.727756], [0.37392, 0.082162, 2.055532], [0.37392, 0.082162, 10.277659], [0.37392, 0.082162, 18.499786], [2.48758, 2.943662, 2.055532], [2.48758, 2.943662, 10.277659], [2.48758, 2.943662, 18.499786], [1.209873, 1.652039, 4.394565], [1.209873, 1.652039, 12.616692], [1.209873, 1.652039, 20.838819], [4.071373, 1.209461, 3.827562], [4.071373, 1.209461, 12.049689], [4.071373, 1.209461, 20.271816], [1.651627, 4.513539, 4.394565], [1.651627, 4.513539, 12.616692], [1.651627, 4.513539, 20.838819], [4.513127, 4.070961, 3.827562], [4.513127, 4.070961, 12.049689], [4.513127, 4.070961, 20.271816], [5.34908, 5.640838, 6.166595], [5.34908, 5.640838, 14.388722], [3.23542, 2.779338, 6.166595], [3.23542, 2.779338, 14.388722], [3.23542, 2.779338, 22.610849], [0.0, 0.0, -0.0], [0.0, 0.0, 8.222127], [0.0, 0.0, 16.444254], [2.8615, 2.8615, 8.222127], [2.8615, 2.8615, 16.444254], [0.0, 0.0, 4.111064], [0.0, 0.0, 12.333191], [0.0, 0.0, 20.555318], [2.8615, 2.8615, 4.111064], [2.8615, 2.8615, 12.333191], [2.8615, 2.8615, 20.555318], [2.887802, 5.572288, 2.055532], [2.887802, 5.572288, 10.277659], [2.887802, 5.572288, 18.499786], [5.696698, 2.710788, 2.055532], [5.696698, 2.710788, 10.277659], [5.696698, 2.710788, 18.499786], [2.835198, 0.150712, 6.166595], [2.835198, 0.150712, 14.388722], [0.026302, 3.012212, 6.166595], [0.026302, 3.012212, 14.388722], [0.026302, 3.012212, 22.610849], [1.084141, 1.779942, 24.034715], [1.084141, 1.779942, 32.277434], [1.084141, 1.779942, 40.520153], [3.945641, 1.081558, 25.308343], [3.945641, 1.081558, 33.551062], [3.945641, 1.081558, 41.793781], [3.945641, 1.081558, 0.636814], [1.777359, 4.641442, 24.034715], [1.777359, 4.641442, 32.277434], [1.777359, 4.641442, 40.520153], [4.638859, 3.943058, 25.308343], [4.638859, 3.943058, 33.551062], [4.638859, 3.943058, 41.793781], [4.638859, 3.943058, 0.636814], [0.833187, 0.427525, 26.732209], [0.833187, 0.427525, 34.974928], [0.833187, 0.427525, 43.217647], [2.028313, 3.289025, 26.732209], [2.028313, 3.289025, 34.974928], [2.028313, 3.289025, 43.217647], [1.084141, 1.779942, 29.429703], [1.084141, 1.779942, 37.672422], [1.084141, 1.779942, 45.915141], [3.945641, 1.081558, 28.156074], [3.945641, 1.081558, 36.398793], [3.945641, 1.081558, 44.641512], [1.777359, 4.641442, 29.429703], [1.777359, 4.641442, 37.672422], [1.777359, 4.641442, 45.915141], [4.638859, 3.943058, 28.156074], [4.638859, 3.943058, 36.398793], [4.638859, 3.943058, 44.641512], [4.889813, 5.295475, 22.610849], [4.889813, 5.295475, 30.853568], [4.889813, 5.295475, 39.096287], [4.889813, 5.295475, 47.339006], [3.694687, 2.433975, 30.853568], [3.694687, 2.433975, 39.096287], [3.694687, 2.433975, 47.339006], [0.0, 0.0, 24.671529], [0.0, 0.0, 32.914248], [0.0, 0.0, 41.156967], [2.8615, 2.8615, 24.671529], [2.8615, 2.8615, 32.914248], [2.8615, 2.8615, 41.156967], [2.8615, 2.8615, -0.0], [0.0, 0.0, 28.792889], [0.0, 0.0, 37.035608], [0.0, 0.0, 45.278327], [2.8615, 2.8615, 28.792889], [2.8615, 2.8615, 37.035608], [2.8615, 2.8615, 45.278327], [2.963644, 5.425266, 26.732209], [2.963644, 5.425266, 34.974928], [2.963644, 5.425266, 43.217647], [5.620856, 2.563766, 26.732209], [5.620856, 2.563766, 34.974928], [5.620856, 2.563766, 43.217647], [2.759356, 0.297734, 22.610849], [2.759356, 0.297734, 30.853568], [2.759356, 0.297734, 39.096287], [2.759356, 0.297734, 47.339006], [0.102144, 3.159234, 30.853568], [0.102144, 3.159234, 39.096287], [0.102144, 3.159234, 47.339006]]}, "structure_after_relaxing_A": {"symbols": ["O", "O", "O", "O", "O", "O", "O", "O", "O", "O", "O", "O", "O", "O", "O", "O", "O", "O", "O", "O", "O", "O", "O", "O", "O", "O", "O", "O", "O", "O", "O", "O", "O", "Hf", "Hf", "Hf", "Hf", "Hf", "Hf", "Hf", "Hf", "Hf", "Hf", "Hf", "Sr", "Sr", "Sr", "Sr", "Sr", "Sr", "Sr", "Sr", "Sr", "Sr", "Sr", "O", "O", "O", "O", "O", "O", "O", "O", "O", "O", "O", "O", "O", "O", "O", "O", "O", "O", "O", "O", "O", "O", "O", "O", "O", "O", "O", "O", "O", "O", "O", "O", "O", "O", "O", "O", "O", "O", "O", "Lu", "Lu", "Lu", "Lu", "Lu", "Lu", "Lu", "Lu", "Lu", "Lu", "Lu", "Lu", "Lu", "Y", "Y", "Y", "Y", "Y", "Y", "Y", "Y", "Y", "Y", "Y", "Y", "Y"], "cell": [[5.723, 0.0, 0.0], [0.0, 5.723, 0.0], [0.0, 0.0, 49.399686]], "positions": [[1.096206, 1.615994, 48.842641], [1.209873, 1.652039, 7.938625], [1.215074, 1.645256, 16.162436], [4.071373, 1.209461, 8.505629], [4.081134, 1.22154, 16.733193], [1.658474, 4.566902, 48.806476], [1.651627, 4.513539, 7.938625], [1.644579, 4.507887, 16.142513], [4.513127, 4.070961, 8.505629], [4.503471, 4.077477, 16.720113], [0.354101, 0.080282, 2.010262], [0.37392, 0.082162, 10.277659], [0.398021, 0.066023, 18.504325], [2.481406, 2.965249, 2.084146], [2.48758, 2.943662, 10.277659], [2.454863, 2.978774, 18.50541], [1.217843, 1.627578, 4.390014], [1.209873, 1.652039, 12.616692], [1.282975, 1.604423, 20.898726], [4.074426, 1.196897, 3.8379], [4.071373, 1.209461, 12.049689], [4.097124, 1.226573, 20.155843], [1.644111, 4.502114, 4.401895], [1.651627, 4.513539, 12.616692], [1.731221, 4.590528, 21.0004], [4.520105, 4.057412, 3.846126], [4.513127, 4.070961, 12.049689], [4.567287, 4.050217, 20.185558], [5.350619, 5.640616, 6.162402], [5.34908, 5.640838, 14.388722], [3.234679, 2.773651, 6.172765], [3.23542, 2.779338, 14.388722], [3.420119, 2.554794, 22.512877], [-0.083107, -0.040908, -0.058747], [0.0, 0.0, 8.222127], [0.002269, -0.006819, 16.450164], [2.8615, 2.8615, 8.222127], [2.856062, 2.864281, 16.447981], [-0.00504, -0.016033, 4.111177], [0.0, 0.0, 12.333191], [-0.041409, 0.014994, 20.575169], [2.862382, 2.849943, 4.107276], [2.8615, 2.8615, 12.333191], [2.911111, 2.898471, 20.567535], [2.846512, 5.551096, 2.125514], [2.887802, 5.572288, 10.277659], [2.882653, 5.579982, 18.477892], [5.731478, 2.679518, 2.117698], [5.696698, 2.710788, 10.277659], [5.69315, 2.686037, 18.455334], [2.834204, 0.14768, 6.173585], [2.835198, 0.150712, 14.388722], [0.024805, 3.004339, 6.170026], [0.026302, 3.012212, 14.388722], [0.06979, 3.085511, 22.589649], [1.298211, 1.610034, 23.977814], [1.084141, 1.779942, 32.277434], [1.086387, 1.773382, 40.511047], [4.098625, 1.14146, 25.302865], [3.945641, 1.081558, 33.551062], [3.966163, 1.100992, 41.795403], [3.875512, 0.89894, 0.222619], [1.93874, 4.691705, 24.076701], [1.777359, 4.641442, 32.277434], [1.762636, 4.628014, 40.498703], [4.704692, 3.926176, 25.23383], [4.638859, 3.943058, 33.551062], [4.606557, 3.972001, 41.813859], [4.805962, 3.827641, 0.22419], [0.888741, 0.4338, 26.737884], [0.833187, 0.427525, 34.974928], [0.875998, 0.445639, 43.221318], [2.019309, 3.301941, 26.712069], [2.028313, 3.289025, 34.974928], [2.000295, 3.303005, 43.218706], [1.075257, 1.785797, 29.420882], [1.084141, 1.779942, 37.672422], [1.109558, 1.76595, 46.003312], [3.972269, 1.119123, 28.11069], [3.945641, 1.081558, 36.398793], [4.027967, 1.138881, 44.597436], [1.744009, 4.620995, 29.465163], [1.777359, 4.641442, 37.672422], [1.827406, 4.661748, 45.94211], [4.582697, 4.000644, 28.080226], [4.638859, 3.943058, 36.398793], [4.615673, 3.986924, 44.635691], [5.009528, 5.589396, 22.535875], [4.882808, 5.294859, 30.844386], [4.889813, 5.295475, 39.096287], [4.965376, 5.339654, 47.343422], [3.69219, 2.435983, 30.840123], [3.694687, 2.433975, 39.096287], [3.668856, 2.447377, 47.287031], [0.107869, -0.025566, 24.682068], [0.0, 0.0, 32.914248], [0.014489, 0.000769, 41.162167], [2.861146, 2.85581, 24.686912], [2.8615, 2.8615, 32.914248], [2.845091, 2.863132, 41.163159], [2.918543, 2.853094, -0.052271], [0.008616, 0.001213, 28.777688], [0.0, 0.0, 37.035608], [0.056366, -0.000531, 45.264186], [2.846686, 2.873104, 28.77192], [2.8615, 2.8615, 37.035608], [2.837658, 2.857645, 45.26322], [3.024959, 5.437556, 26.659836], [2.963644, 5.425266, 34.974928], [3.016915, 5.424149, 43.233119], [5.590588, 2.549228, 26.728486], [5.620856, 2.563766, 34.974928], [5.577364, 2.562007, 43.219817], [2.753495, 0.338673, 22.578537], [2.756718, 0.296952, 30.85358], [2.759356, 0.297734, 39.096287], [2.765292, 0.30537, 47.418301], [0.109799, 3.162978, 30.859714], [0.102144, 3.159234, 39.096287], [0.067409, 3.13242, 47.423628]]}}, "run_times": ["r²SCAN relaxation of a strained layer in the DFT code, 4 runs (20 atoms): 70 to 125 s each on 16 vCPUs (AMD EPYC).", "r²SCAN bands and permittivity of a strained layer in the DFT code, 2 runs (20 atoms): 69 to 168 s each on 16 vCPUs (AMD EPYC, Intel Xeon).", "r²SCAN, HSE06, dielectric-dependent hybrid and spin–orbit levels of a strained layer in the DFT code, 2 runs (20 atoms): 136 to 144 s each on 16 vCPUs (AMD EPYC).", "r²SCAN relaxation of the superlattice (120 atoms): 415 s on 16 vCPUs (AMD EPYC)."]}